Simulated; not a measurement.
{"property": "adsorption energy", "adsorbate": "P(OEt)3", "adsorbate_name": "triethoxyphosphine", "adsorbate_formula": "C6H15O3P", "surface": "α-cristobalite SiO₂(101) with 4.9 single silanols per nm²", "series": ["Adsorption of compounds of P on α-cristobalite SiO₂(101) with 4.9 single silanols per nm², changing the ligands", "Adsorption of the compounds M(OEt)3 on α-cristobalite SiO₂(101) with 4.9 single silanols per nm², changing the central atom M", "Adsorption of P(OEt)3 on the metals, nitrides and oxides that meet in selective deposition, changing the surface"], "definition": "The energy of the slab with one adsorbate, less those of the relaxed clean slab and the free adsorbate, so that a negative one means binding. It has no zero-point, thermal or spin–orbit term.", "method": "Plane-wave PAW DFT, with a dipole correction and Gaussian smearing of 0.01 eV, extrapolated to none. r²SCAN+rVV10 relaxed the slabs at a cutoff of 570 eV with the Γ point. rev-vdW-DF2, RPBE-D3, HSE06-D3 and ωB97M-V are self-consistent single points on those structures, at 510 eV (570 for ωB97M-V). D3 is the dftd3 library's, with zero damping for RPBE and Becke–Johnson damping for HSE06. The free adsorbate is in a box, at Γ, relaxed from a conformer that the learned potential OrbMol chose. The DFT code's cutoffs are the middle of a smooth edge, and its single points have its search for lower electronic states. The slab's runs have no spin, and that with the adsorbate was tested for a magnetic state.", "slab": "The slab was cut from the bulk crystal, with two sheets of tetrahedra. Its lowest layers are held at the bulk's places, and their cut bonds are capped with H. Its top was annealed with the learned potential PET-MAD-S 1.6, and r²SCAN+rVV10 then chose among several forms. Its cell has 64 O, 32 Si and 16 H, and one adsorbate on one side, which is 0.61 per nm².", "search": "The learned potential PET-MAD with D3 and another learned potential proposed poses from 240 starts and 48 further moves. DFT took a few steps in 10 trials, and went on to relax 4. The search was for the whole molecule, and didn't look for its reactions, whose products may lie much lower. Starts were put in contact, so a barrier may lie between the gas and a structure here.", "known_errors": "Against 14 measured energies of small molecules on hydroxylated silica, r²SCAN+rVV10 failed our check. It missed them by 0.51 eV on average (95% of their mean), mostly binding too strongly, and changes between like cases by 0.30 eV (326%). The other methods' errors in the energies were 83% in rev-vdW-DF2, 78% in RPBE-D3, 101% in HSE06-D3 and 93% in ωB97M-V. All but one of those cases set a powder against the best site of a small patch of glass, which has deep hollows and strained Si. They leave out additions across a Si–O bond, by a rule made after the first results. On quartz, the one crystal, r²SCAN+rVV10's error was 5%. None of those adsorbates had P. In 76 adsorptions of molecules on silicon and, less often, its oxide and nitride, mostly weak ones, the mean differences from our values corrected to CCSD(T) were 8% (0.05 eV) for r²SCAN+rVV10, 10% for rev-vdW-DF2, 12% for ωB97M-V, 15% for RPBE-D3 and 17% for HSE06-D3. In 70 random cases, two searches that were at least as thorough as this one differed by over 0.05 eV in five (by up to 1.2 eV, or about 50%), and in a sixth only one of them found a minimum with the molecule whole. So a lower structure is missed in a few per cent or more. In 25 cases, 1.3 to 2 times the area moved the energy by 0.02 eV on average (1%), and 0.19 at most. In 27 cases on nine crystalline faces, a slab half as thick again moved it by 0.01 eV on average (1%) and 0.08 at most, but on rutile TiO₂(110) the thickness moved it by up to 0.3 eV (12%).", "adsorption_energy_eV": {"r²SCAN+rVV10": -1.04, "rev-vdW-DF2": -0.96, "RPBE-D3": -0.9, "HSE06-D3": -1.08, "ωB97M-V": -1.04}, "agreement": "The 5 functionals agree on the sign. They span 0.18 eV, or 17% of r²SCAN+rVV10's value.", "log10_of_the_desorption_rate_per_s": {"about": "Only an estimate, which takes the binding energy for the barrier. Its prefactor of 1e16 per second is assumed, and could be off by two or three powers of ten. Each 0.1 eV of error in the energy is about another, and r²SCAN+rVV10 mostly binds too strongly, so the true rate is probably higher, and may lie outside the range. A reaction may come first.", "150 °C": {"r²SCAN+rVV10": 4, "range_over_the_functionals": [3, 5]}, "300 °C": {"r²SCAN+rVV10": 7, "range_over_the_functionals": [7, 8]}}, "in_r²SCAN+rVV10": {"geometry": {"about": "A bond here is a distance within 0.4 Å of the sum of two covalent radii, or 0.3 Å with H.", "binding": "No atom of it is within bonding distance of the surface. It accepts 2 hydrogen bonds.", "hydrogen_bonds_ang": [{"surface O–H···O": 1.71}, {"surface O–H···O": 1.78}], "height_of_its_lowest_O_over_the_outermost_O_ang": 1.53, "its_most_changed_bonds_free_and_adsorbed_ang": {"C–O": [[1.436, 1.456], [1.436, 1.451], [1.447, 1.453]], "P–O": [[1.631, 1.642], [1.646, 1.641], [1.61, 1.611]]}, "largest_move_in_the_slab_but_for_H_ang": {"O": 0.32}, "shortest_distance_to_its_periodic_images_ang": 5.22}, "parts_of_the_energy_eV": {"straining_the_slab": 0.23, "straining_the_adsorbate": 0.16, "between_its_periodic_images_without_the_slab": 0.0, "joining_the_two_in_those_shapes": -1.43}, "rVV10's_term_within_the_whole_eV": -0.44, "bader_charges_e": {"net_on_the_adsorbate's_atoms": 0.06, "at_its_closest_bonds_before_and_after": {"surface H (which had bonds to 1 O)": [0.62, 0.66], "adsorbate O (which had bonds to 1 C and 1 P)": [-1.35, -1.35]}}, "dipole_of_the_free_adsorbate_debye": 1.61, "shift_of_the_vacuum_level_on_adsorption_eV": -0.69, "other_relaxed_structures": [{"binding": "No atom of it is within bonding distance of the surface, and it has no ordinary hydrogen bond.", "energy_from_the_same_zero_eV": -0.86}], "structure": {"about": "In Å, from the slab's nearest atom, with z along the outward normal.", "cell_ang": [[12.857, 0.0, 0.0], [-2.052, 12.692, 0.0], [0.0, 0.0, 32.0]], "adsorbate": ["P 2.25 -0.67 1.92", "C 2.28 2.53 1.12", "C 1.11 1.72 1.62", "O 1.18 0.33 1.19", "H 2.39 2.43 0.05", "H 3.22 2.22 1.59", "H 2.11 3.59 1.35", "H 0.17 2.09 1.21", "H 1.04 1.74 2.71", "C 0.87 -4.27 1.92", "C 0.62 -2.78 2.05", "O 1.65 -2.07 1.31", "H 0.83 -4.56 0.87", "H 1.84 -4.54 2.34", "H 0.09 -4.82 2.45", "H -0.35 -2.50 1.64", "H 0.66 -2.46 3.10", "C 5.82 0.02 1.02", "C 4.77 -1.03 1.26", "O 3.47 -0.51 0.88", "H 6.81 -0.39 1.21", "H 5.66 0.89 1.66", "H 5.79 0.35 -0.02", "H 4.75 -1.34 2.31", "H 4.94 -1.92 0.65"], "nearest_atoms_of_the_slab": ["H 0.00 0.00 0.00", "H 2.56 -2.88 0.02", "H -0.66 -2.42 -0.92", "O -0.54 -3.38 -0.99", "O 5.66 0.94 -2.60", "O 3.08 -3.29 -0.70", "O -0.72 -0.06 -0.67", "O 0.75 1.76 -2.00", "O 4.51 -1.41 -2.00", "O 4.97 2.93 -0.96", "H 5.85 3.18 -0.67", "O 3.27 1.94 -2.72", "O 8.78 -0.19 -1.02", "Si 1.80 2.56 -2.94", "H 3.18 -5.63 -0.81", "O 1.90 4.12 -2.51", "Si 5.55 -0.63 -2.96", "Si 3.25 -2.43 -2.07", "Si 4.81 2.31 -2.45", "O 7.02 -1.25 -2.72", "H 8.54 2.24 -0.59", "H 9.68 -0.23 -0.67", "O 0.22 -5.42 -2.46", "H 3.97 6.01 -0.38", "O 1.31 6.12 -0.96", "Si -0.48 0.72 -2.08", "Si -0.62 -4.04 -2.47", "O 1.92 -1.58 -2.41"]}}, "orbital_levels_from_the_vacuum_eV": {"about": "A thin slab's edges differ from a thick crystal's, and may be those of either face. An empty level within 1.2 eV of the vacuum is left out.", "r²SCAN+rVV10": {"clean_slab_over_the_whole_zone": {"highest_filled": -8.31, "lowest_empty": -1.59}, "free_adsorbate": {"highest_filled": -5.75}, "with_the_adsorbate_on_the_mesh": {"highest_filled": -6.19, "shares_of_those_on_the_adsorbate": [0.97]}}, "HSE06": {"clean_slab_over_the_whole_zone": {"highest_filled": -9.17, "lowest_empty": -1.4}, "free_adsorbate": {"highest_filled": -6.4}, "with_the_adsorbate_on_the_mesh": {"highest_filled": -6.82, "shares_of_those_on_the_adsorbate": [0.97]}}}, "runs_below": "They are those on the slab with its adsorbate, and any that ran out of memory. The references' had like inputs, and are left out with their warnings. The first steps were stopped after six on purpose, which the DFT code can call a failure.", "run_times": ["relaxations with a learned potential, and not DFT (137 atoms): 48 s on one shared H100.", "search for poses with the learned potential PET-MAD-S 1.6.0 and D3 (137 atoms): 2,882 s on 16 vCPUs (AMD EPYC).", "r²SCAN+rVV10 first steps from several poses in the DFT code, 3 runs (137 atoms): 508 to 1,123 s each on 8 vCPUs (AMD EPYC, Intel Xeon).", "r²SCAN+rVV10 relaxation, 4 runs (137 atoms): 155 to 879 s each on 8 vCPUs (AMD EPYC, Intel Xeon).", "run in the DFT code that needed more memory, 3 runs: 109 to 121 s each on 8 vCPUs (AMD EPYC).", "r²SCAN+rVV10 single point, 3 runs (137 atoms): 79 to 169 s each on 16 vCPUs (AMD EPYC).", "rev-vdW-DF2 and RPBE single points (137 atoms): 70 s on 8 vCPUs (AMD EPYC).", "HSE06 single point (137 atoms): 12 s on one H200.", "ωB97M-V single point (137 atoms): 21 s on one H200."]}